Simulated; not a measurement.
{"formula": "RbNaPH", "space_group": "P3m1", "property": "effective masses", "method": {"name": "r²SCAN+rVV10 without spin–orbit coupling or phonons, as the bare bands' conductivity masses, averaged over each edge's carriers at 300 K", "program": "Our DFT code and BoltzTraP2 26.3.1", "known_error": "In our tests against HSE06 with spin–orbit coupling, r²SCAN's mean masses were 8% off for the electrons of 12 semiconductors and 13% off for the holes of nine, which were mostly too light."}, "notes": ["A carrier's mass is the harmonic mean over directions.", "The distance to the next band is the least at one k-point, among the states within 0.1 eV of the edge.", "Spin–orbit coupling splits a degenerate valence top, and can make the holes' density-of-states mass lighter.", "The remaining notes are on the crystal's structure and ground state.", "The gap in r²SCAN+rVV10 is typically 20 to 30% too narrow, by our tests."], "structure": {"cell": {"a": 5.013, "c": 4.475}, "sites": [["Rb", "1a", 0, 0, 0], ["Na", "1b", "1/3", "2/3", 0.4917], ["P", "1c", "2/3", "1/3", 0.4973], ["H", "1c", "2/3", "1/3", 0.8197]], "relaxed_in": "r²SCAN+rVV10", "starting_structure": "a calculated one from the Alexandria database"}, "values": {"electron_mass_mₑ": 0.32, "electron_masses_by_direction_mₑ": {"in the ab plane": 0.27, "along c": 0.56}, "electron_density_of_states_mass_mₑ": 0.33, "effective_density_of_conduction_states_at_300_K_per_cm3": 4.8e+18, "conduction_bottom_at": "Γ", "distance_to_the_next_conduction_band_eV": 1.28, "hole_mass_mₑ": 1.8, "hole_masses_by_direction_mₑ": {"in the ab plane": 1.5, "along c": 3.5}, "hole_density_of_states_mass_mₑ": 2.9, "effective_density_of_valence_states_at_300_K_per_cm3": 1.2e+20, "valence_top_at": "A", "distance_to_the_next_valence_band_eV": 0.0}, "ground_state": {"method": "r²SCAN+rVV10", "program": "our DFT code", "energy_above_hull_meV_per_atom": 6, "magnetic_order": "none"}, "repeats": [{"of": "a calculation of effective masses", "report": ["Carrier masses, on the structure that our DFT code relaxed, by BoltzTraP2 on VASP's bands in r²SCAN+rVV10 without spin–orbit coupling, whose gap is 1.49 eV. They are averaged over the carriers in all of a band edge's valleys at 300 K, with one relaxation time.", "Electrons, whose edge lies at Γ: 0.27 mₑ in the ab plane and 0.56 along c, with a harmonic mean of 0.32. Their density-of-states mass, with all bands and valleys, is 0.33 mₑ. At the edge's own wavevector, the next band lies 1.34 eV higher. Among the states within 0.1 eV of the edge, that vertical distance falls to about 1.29 eV.", "Holes, whose edge lies at A: 1.50 mₑ in the ab plane and 3.56 along c, with a harmonic mean of 1.86. Their density-of-states mass, with all bands and valleys, is 2.94 mₑ. Two bands meet at the edge, to within 5 meV.", "Each run chooses its own uniform k-mesh, which here has 576 points, so part of any difference from another run may be the mesh's."], "run_times": {"this_calculation": ["BoltzTraP2, band interpolation and Boltzmann transport (4 atoms, 3 bands, 445 irreducible k-points): 36 s on 4 vCPUs (Intel Xeon)."]}}], "notes_on_the_results": {"notes": ["Two bands meet at the valence top, to within 5 meV."]}, "run_times": {"this_property": ["Our DFT code, r²SCAN+rVV10 single point with band energies, 6 runs (4 atoms, 5×5×5 k-mesh): from 4 s (bands at 70 k-points) to 9 s (bands at 320 k-points) on 4 vCPUs (AMD EPYC), summing to 36 s.", "BoltzTraP2, band interpolation and Boltzmann transport (4 atoms, 3 bands, 445 irreducible k-points): 35 s on 4 vCPUs (Intel Xeon).", "Together these used 4.7 vCPU-minutes."]}}